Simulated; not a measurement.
{"formula": "WFe2", "space_group": "P6_3/mmc", "property": "plasma frequency and Fermi velocity", "method": {"name": "r²SCAN", "program": "The DFT code and BoltzTraP2 26.3.1", "known_error": "In our tests on 28 metals, its plasma frequencies missed the measured ones by 13% in the median and were mostly too high, most of all in the magnets Fe and FeSn, at 1.7 and 2.6 times the measured."}, "notes": ["BoltzTraP2 interpolated the bands from 4607 irreducible k-points. The sums over the Fermi surface are at 300 K, without spin–orbit coupling. The plasma frequency is Drude's, unscreened. All electrons are taken to have one mean free path λ, which isn't calculated. Correlations that make electrons heavier are left out.", "These are the figures of the magnetic order that is given, and can change much with that order.", "The remaining notes are on the crystal's structure and ground state.", "r²SCAN puts the magnetic metals Cr, Fe and Co too low in energy beside many of their compounds, so one that has been made can seem unstable, most of all where that element is among its competing phases.", "r²SCAN can give a metal moments that are too large, or that the real one lacks, and can choose the wrong order."], "values": {"plasma_frequency_eV": 2.88, "rms_fermi_velocity_1e5_m_per_s": 2.49, "resistivity_times_mean_free_path_1e-16_ohm_m2": 15.6, "lowest_plasma_frequency_eV": 2.86, "highest_plasma_frequency_eV": 2.94, "resistivity_times_mean_free_path_along_best_axis_1e-16_ohm_m2": 14.1, "resistivity_times_mean_free_path_along_worst_axis_1e-16_ohm_m2": 16.5, "spin_polarisation_of_current_percent": -7}, "structure": {"cell": {"a": 4.785, "c": 7.806}, "sites": [["W", "4f", "1/3", "2/3", 0.06], ["Fe", "2a", 0, 0, 0], ["Fe", "6h", 0.8301, 0.6602, 0.25]], "relaxed_in": "r²SCAN", "starting_structure": "a calculated one from the Materials Project"}, "ground_state": {"method": "r²SCAN", "program": "dft", "energy_above_hull_meV_per_atom": 133, "magnetic_order": "ferromagnetic"}, "notes_on_the_results": {"notes": ["The plasma frequency is 2.86 eV in the ab plane and 2.94 along c, with a root mean square of 2.88.", "The resistivity times λ is 16.5 × 10⁻¹⁶ Ω m² in the ab plane and 14.1 along c, with a harmonic mean of 15.6.", "The mean plasma frequency is 1.96 eV for the majority spin and 2.11 eV for the minority spin, which add in squares. In these sums the two spins have 0.30 and 0.36 states per eV and atom, with root-mean-square velocities of 2.53 and 2.46 × 10⁵ m/s. With one relaxation time, the current's spin polarisation is 7%, in favour of the minority spin."]}, "run_times": {"this_property": ["r²SCAN single point with band energies, 29 runs (12 atoms, 847 k-points, spin-polarised): from 13 s (bands at 56 k-points) to 89 s (bands at 320 k-points) on 16 vCPUs, summing to 15 min.", "BoltzTraP2, band interpolation and Boltzmann transport, 5 runs (12 atoms): from 6 s (17 bands, 56 irreducible k-points) to 42 s (18 bands, 1,820 irreducible k-points) on 4 vCPUs (AMD EPYC), summing to 70 s.", "BoltzTraP2, band interpolation and Boltzmann transport (12 atoms, 18 bands, 4,607 irreducible k-points): 2.2 min on 32 vCPUs (AMD EPYC).", "Together these used 5.3 vCPU-hours."]}}